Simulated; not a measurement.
{"formula": "BaIn6", "space_group": "Cmcm", "property": "relaxed structure and formation energy", "method": {"name": "r²SCAN", "program": "dft", "known_error": "On alloys and other crystals with few anions or none in our tests, it missed measured formation enthalpies by 0.05 eV per atom and volumes by 1.5% on average. Its competing phases and elements may have used any of our builds. Put on one zero, their energies agreed within 0.13 meV per atom in nine of ten, but about one magnetic run in fifty ended in another state."}, "notes": ["The hull is built from a list of measured and predicted phases of these elements, in the same method. Most of those were relaxed by a learned potential and then loosely by DFT, which in a few left the potential's cell as it was.", "The states at the Fermi level are averaged over about 0.1 eV.", "A label such as In1 counts that element's sites, in the structure's order.", "The formation energy is relative to bcc Ba and tetragonal In."], "values": {"formation_energy_eV_per_atom": -0.332, "energy_above_hull_meV_per_atom": 38, "cohesive_energy_eV_per_atom": 2.68, "band_gap_eV": 0.0, "states_at_fermi_level_per_eV_per_atom": 0.23, "unenhanced_sommerfeld_coefficient_mJ_per_K2_per_mol_of_atoms": 0.55, "density_g_per_cm3": 6.52, "volume_Å3_per_atom": 30.08, "magnetic_order": "none", "dimensions_of_bonding": 3, "is_polar": false, "nearest_neighbours_Å": {"In–In": 2.86, "Ba–In": 3.7}, "neighbours": {"Ba": "14 In at 3.70 to 3.77 Å", "In1": "8 In (6 at 2.86 to 3.20 and 2 at 3.69 Å) and 1 Ba at 3.73 Å", "In2": "6 In (5 at 2.90 to 3.20 and 1 at 3.69 Å) and 3 Ba (1 at 3.70, 1 at 3.72 and 1 at 3.77 Å)"}, "lowest_mixture_of_other_formulas": [{"formula": "BaIn7", "space_group": "P4/mmm", "share_of_atoms": 0.762, "formation_energy_eV_per_atom": -0.326, "structure_is_by_analogy": true}, {"formula": "BaIn4", "space_group": "I4/mmm", "share_of_atoms": 0.238, "formation_energy_eV_per_atom": -0.513, "structure_is_from": "the Materials Project"}], "energy_above_that_mixture_meV_per_atom": 38}, "structure": {"cell": {"a": 9.685, "b": 9.634, "c": 9.027}, "sites": [["Ba", "4c", 0, 0.1529, 0.25], ["In", "8f", 0, 0.3708, 0.5913], ["In", "16h", 0.2156, 0.1259, 0.5896]], "relaxed_in": "r²SCAN", "before_relaxation": {"source": "a calculated one from the Open Quantum Materials Database", "space_group": "C2/c", "cell": {"a": 9.277, "b": 9.243, "c": 9.541, "beta": 94.75}, "sites": [["Ba", "4e", 0, 0.203, 0.25], ["In", "8f", 0.095, 0.4337, 0.6253], ["In", "8f", 0.1468, 0.175, 0.8964], ["In", "8f", 0.1805, 0.1027, 0.5938]]}}, "notes_on_the_results": {"notes": ["DFT reaches this structure both by itself and after a learned potential has taken the relaxation's first steps. No distortion of lower symmetry was looked for, except any that an order of spins or orbitals brings, so the crystal may be unstable against one.", "The crystal's relaxation began in space group C2/c with 14 atoms in the primitive cell, and ended within 0.03 Å of the higher symmetry of space group Cmcm.", "Another structure of this formula, one from Alexandria in space group P4/nbm, lies 3 meV per atom below the crystal, which counts as a tie, and has nearly the same volume.", "No moments survive from a start with parallel spins.", "Its electrons could fill whole bands, but these overlap the next by at least 1.10 eV."]}, "run_times": {"relaxation_and_ground_state": ["The learned potential PET-MAD, first guess at the structure, which DFT may not use (14 atoms): 10 s on 4 vCPUs (AMD EPYC).", "r²SCAN single point, 3 runs (14 atoms): from 10 s (72 k-points, light settings) to 16 s (30 k-points, spin-polarised) on 4 vCPUs (AMD EPYC), summing to 41 s.", "r²SCAN single point (14 atoms, 72 k-points, spin-polarised, light settings): 15 s on 16 vCPUs (Intel Xeon).", "r²SCAN relaxation, 6 runs (14 atoms): from 10 s (36 k-points, 5 steps) to 67 s (96 k-points, 14 steps) on 16 vCPUs, summing to 3.5 min.", "r²SCAN single point with band energies (14 atoms, 96 k-points, bands at 161 k-points): 28 s on 16 vCPUs (Intel Xeon).", "Together these used 71 vCPU-minutes."]}}